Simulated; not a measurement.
{"material": "amorphous SiO₂/largely crystalline HfO₂ with an oxide layer of 75% Y and 25% Mg", "family": "dipole layers between amorphous silica and largely crystalline hafnia", "design": {"dopant": "Mg", "codopant": "Y", "share": 75}, "added_cations_1e14_per_cm2": {"Mg": 1.81, "Y": 5.44}, "method": "Learned potentials made this structure. NEP89 quenched the two films, and PET-MAD relaxed them, and then, with every mass set to 25 u, melted the middle of the stack at 5000 K, held it at 3200 K for 4.5 ps, cooled it to 1400 K in 9 ps and then to 100 K, and relaxed it. r²SCAN at 500 eV (PAW, Γ point, dipole correction) then relaxed it for up to 12 steps, towards 0.12 eV/Å. Atoms tagged 0 stayed where the potentials put them, and those tagged 2 moved as one body. The undoped stacks' and crystalline oxides' values were calculated beforehand in the DFT code, with the same PAW files. A threshold shift is the vacuum step of a blank, which is the same stack with a layer of HfO₂, less this stack's.", "check_against_measurements": "This method missed its check: for six elements, differences between mean shifts were 0.32 V off, where 0.25 was allowed and predicting no change gives 0.44. That supports a large change's direction, and not its size. The other quantities are unchecked. Measured with Y alone, in other stacks: −0.14 V for 0.1 nm of its oxide, and −0.22 V for 0.7 nm (Zheng et al., IEEE Transactions on Electron Devices, 2022).", "limits": "There is no silicon channel, gate metal or fixed charge, and the layer was put at the interface by hand. The potentials have no explicit long-range electrostatics. PET-MAD's energies favour large dipoles more than r²SCAN's do, so it probably exaggerates differences between layers. The slab's free faces can set its gap. The melt's height is fixed by an assumed volume for each oxide, which the added thickness mostly repeats.", "note": "This is one small glass. Its step scatters from glass to glass by 0.6 to 1.2 V, depending on the layer, so only the mean of many is a prediction. A state's shares are as the DFT code divides it among the atoms, and another division would give other shares.", "zero_of_the_shifts": "The blank only adds HfO₂ to HfO₂, which should shift nothing, yet its vacuum step lies 0.26 ± 0.05 V from that of the stack with no layer, for an unknown cause. So the zero of these shifts is unsure by about that much, and those from the blank were mostly more negative than the measured ones.", "threshold_shift_of_all_cells_V": {"mean": -0.417, "standard_error": 0.074, "cells": 127, "mean_from_the_stack_with_no_layer": -0.151}, "r2SCAN": {"vacuum_step_hafnia_less_silica_eV": -1.857, "slab_gap_eV": 3.71, "highest_filled_state_shares": {"O": 0.96, "Si": 0.02, "Hf": 0.0, "Y": 0.02, "Mg": 0.0}, "lowest_empty_state_shares": {"O": 0.41, "Si": 0.0, "Hf": 0.57, "Y": 0.01, "Mg": 0.0}, "threshold_shift_V": 0.213, "largest_force_left_eV_per_angstrom": 0.055, "dopants": {"Mg": {"effective_coordination_number": 4.1, "oxygen_bond_angstrom": 2.054, "share_of_its_oxygens_on_Si": 0.14, "share_of_its_oxygens_on_Hf": 1.0}, "Y": {"effective_coordination_number": 5.38, "oxygen_bond_angstrom": 2.27, "share_of_its_oxygens_on_Si": 0.23, "share_of_its_oxygens_on_Hf": 0.85}}, "Si_O_Si_bridges": 44, "oxygens_on_one_Si": 8, "O_O_bonds": 0}, "structure_from_the_learned_potentials": {"cell_angstrom": [10.5, 10.5, 29.0], "elements": "O Si Si O O Si Si O O Si O O Si O O O O O Si O O O O O O O O O Si O O Si O O O Si Si O O O Si O O O Si O O Si O O Si Si Si O Si O O O O Si O O Si Si Si O Si Si O O O O O O Hf O Hf Hf O O O O Hf Hf O Hf O O O O O O Hf Hf O O Hf Hf O O Hf O O Hf Hf O O O O Hf Hf O O Hf O O Hf O O O O O Hf O O Hf O Hf O Hf O O O O Hf O O O Hf O O O O Hf Y O Mg O O Mg Y O Y O O Y O Y O Y O O O", "tags": "0111010000010110100011110101010100000000111101111010001110010101110110011122112221212211122212112211221222211112112111221212121112222212112211211111111111111111111", "positions_angstrom": [[0.079, 10.281, 7.725], [8.606, 2.679, 11.492], [5.748, 5.9, 10.258], [0.979, 3.647, 9.863], [1.404, 2.57, 7.521], [6.914, 3.1, 9.194], [5.028, 10.358, 7.089], [2.867, 2.865, 5.411], [10.083, 4.404, 7.745], [9.795, 4.608, 6.133], [2.537, 8.238, 8.493], [8.359, 2.782, 9.877], [1.362, 2.436, 5.9], [8.191, 5.606, 14.595], [2.445, 2.546, 11.684], [9.0, 10.304, 5.566], [6.377, 7.313, 9.606], [5.268, 10.115, 8.668], [1.043, 3.939, 8.321], [8.203, 4.44, 5.782], [8.428, 9.21, 9.107], [5.874, 6.118, 11.869], [9.803, 9.661, 12.283], [0.541, 8.896, 10.111], [4.459, 1.349, 6.786], [2.592, 6.545, 12.967], [0.972, 0.906, 5.509], [1.449, 6.604, 10.386], [0.024, 10.211, 6.088], [4.727, 6.038, 14.663], [4.045, 9.175, 6.556], [2.995, 1.057, 12.081], [6.815, 3.069, 7.565], [0.403, 8.743, 5.566], [2.076, 5.134, 7.926], [9.358, 0.05, 8.777], [3.682, 5.298, 8.148], [0.218, 3.483, 5.373], [10.279, 6.094, 5.684], [7.656, 1.917, 5.446], [1.299, 6.28, 11.996], [0.04, 7.13, 12.589], [8.247, 4.05, 12.248], [3.412, 1.037, 13.608], [0.621, 7.326, 6.306], [4.22, 5.576, 9.683], [8.12, 1.141, 14.975], [5.483, 0.378, 10.098], [8.332, 7.727, 11.194], [2.228, 7.192, 6.096], [9.285, 8.117, 12.456], [4.264, 2.882, 6.257], [7.805, 0.562, 6.311], [8.265, 0.832, 7.856], [0.324, 10.147, 11.107], [5.966, 1.887, 9.761], [6.534, 4.587, 9.709], [6.435, 10.212, 6.307], [4.238, 3.925, 7.514], [3.085, 6.294, 14.514], [4.31, 6.599, 7.395], [0.996, 4.715, 12.21], [3.308, 7.849, 7.105], [1.046, 3.307, 11.43], [1.167, 7.732, 9.205], [10.001, 0.66, 10.115], [7.058, 3.302, 5.994], [7.381, 8.494, 10.116], [2.358, 5.045, 15.274], [5.545, 3.432, 5.378], [0.199, 7.421, 7.891], [1.717, 0.099, 11.713], [1.842, 10.492, 19.499], [5.661, 8.52, 13.779], [4.145, 3.814, 22.101], [0.263, 3.817, 23.576], [6.376, 9.289, 19.759], [6.685, 5.578, 19.442], [5.56, 5.569, 21.619], [3.031, 5.564, 21.813], [2.705, 0.313, 23.624], [6.531, 9.775, 10.839], [6.808, 2.063, 23.202], [1.218, 8.753, 16.38], [8.282, 5.564, 21.814], [6.809, 9.063, 23.202], [5.343, 8.95, 18.155], [2.274, 2.49, 17.121], [4.221, 0.54, 11.098], [7.954, 7.313, 23.626], [5.514, 3.817, 23.574], [5.558, 2.067, 21.616], [6.539, 1.714, 16.257], [1.56, 9.062, 23.203], [9.499, 0.3, 20.04], [9.448, 3.915, 20.022], [1.559, 5.563, 23.204], [4.146, 7.314, 22.103], [10.118, 7.798, 15.693], [10.347, 3.148, 15.454], [1.559, 2.063, 23.202], [0.264, 0.317, 23.575], [5.546, 0.211, 15.333], [9.396, 3.814, 22.102], [9.396, 7.316, 22.102], [0.263, 7.319, 23.578], [0.309, 2.068, 21.618], [1.615, 4.698, 18.795], [9.89, 7.366, 19.906], [6.518, 6.786, 13.65], [10.241, 5.536, 19.15], [3.032, 9.063, 21.814], [1.629, 8.098, 18.356], [1.197, 4.085, 16.551], [7.955, 0.313, 23.624], [6.922, 3.438, 19.513], [8.718, 6.568, 16.23], [3.97, 3.532, 19.959], [2.704, 7.311, 23.626], [3.031, 2.066, 21.813], [8.221, 5.74, 18.176], [8.281, 9.065, 21.814], [3.352, 9.141, 18.958], [2.705, 3.813, 23.627], [6.995, 0.701, 19.666], [9.395, 0.315, 22.1], [4.437, 0.197, 19.981], [5.411, 2.098, 19.461], [8.039, 1.673, 17.526], [4.144, 0.315, 22.101], [5.513, 0.318, 23.574], [0.31, 5.569, 21.619], [8.281, 2.065, 21.812], [5.513, 7.317, 23.577], [0.204, 9.249, 19.422], [0.31, 9.067, 21.618], [10.175, 9.693, 17.569], [2.816, 7.658, 15.381], [6.81, 5.563, 23.203], [5.56, 9.067, 21.619], [7.063, 7.466, 19.919], [4.978, 1.835, 17.541], [7.955, 3.813, 23.626], [8.654, 2.069, 19.364], [9.957, 1.106, 16.398], [3.211, 9.662, 16.975], [5.703, 5.229, 16.283], [10.419, 2.241, 18.31], [10.372, 5.529, 17.099], [3.446, 5.475, 19.338], [4.976, 8.584, 15.916], [1.193, 0.039, 15.507], [7.079, 10.323, 13.458], [10.235, 2.465, 11.876], [6.706, 7.093, 16.024], [1.788, 2.272, 19.377], [7.788, 1.515, 12.277], [8.448, 3.447, 14.249], [8.179, 8.212, 13.635], [3.202, 1.008, 15.761], [5.186, 5.494, 18.188], [3.856, 7.401, 19.969], [6.517, 3.544, 15.548]]}, "structure_after_r2SCAN": {"cell_angstrom": [10.5, 10.5, 29.0], "elements": "O Si Si O O Si Si O O Si O O Si O O O O O Si O O O O O O O O O Si O O Si O O O Si Si O O O Si O O O Si O O Si O O Si Si Si O Si O O O O Si O O Si Si Si O Si Si O O O O O O Hf O Hf Hf O O O O Hf Hf O Hf O O O O O O Hf Hf O O Hf Hf O O Hf O O Hf Hf O O O O Hf Hf O O Hf O O Hf O O O O O Hf O O Hf O Hf O Hf O O O O Hf O O O Hf O O O O Hf Y O Mg O O Mg Y O Y O O Y O Y O Y O O O", "tags": "0111010000010110100011110101010100000000111101111010001110010101110110011122112221212211122212112211221222211112112111221212121112222212112211211111111111111111111", "positions_angstrom": [[0.079, 10.281, 7.725], [8.613, 2.765, 11.349], [5.736, 5.938, 10.215], [0.966, 3.678, 9.866], [1.404, 2.57, 7.521], [6.924, 3.162, 9.164], [5.028, 10.358, 7.089], [2.867, 2.865, 5.411], [10.083, 4.404, 7.745], [9.795, 4.608, 6.133], [2.537, 8.238, 8.493], [8.41, 2.857, 9.735], [1.362, 2.436, 5.9], [8.292, 5.911, 14.296], [2.422, 2.647, 11.704], [9.0, 10.304, 5.566], [6.397, 7.372, 9.622], [5.268, 10.115, 8.668], [1.043, 3.939, 8.321], [8.203, 4.44, 5.782], [8.466, 9.214, 9.25], [5.809, 6.118, 11.808], [9.811, 9.77, 12.257], [0.588, 8.938, 10.119], [4.459, 1.349, 6.786], [2.545, 6.735, 12.81], [0.972, 0.906, 5.509], [1.379, 6.594, 10.32], [0.024, 10.211, 6.088], [4.755, 6.293, 14.418], [4.045, 9.175, 6.556], [3.003, 1.152, 12.01], [6.815, 3.069, 7.565], [0.403, 8.743, 5.566], [2.076, 5.134, 7.926], [9.358, 0.05, 8.777], [3.682, 5.298, 8.148], [0.218, 3.483, 5.373], [10.279, 6.094, 5.684], [7.656, 1.917, 5.446], [1.233, 6.356, 11.928], [-0.052, 7.194, 12.476], [8.24, 4.172, 12.018], [3.554, 1.133, 13.488], [0.621, 7.326, 6.306], [4.206, 5.594, 9.673], [8.218, 1.505, 14.688], [5.456, 0.468, 10.045], [8.046, 7.911, 11.535], [2.228, 7.192, 6.096], [9.28, 8.272, 12.598], [4.264, 2.882, 6.257], [7.805, 0.562, 6.311], [8.265, 0.832, 7.856], [0.352, 10.211, 11.074], [5.964, 1.963, 9.723], [6.544, 4.66, 9.627], [6.435, 10.212, 6.307], [4.238, 3.925, 7.514], [3.127, 6.555, 14.328], [4.31, 6.599, 7.395], [0.953, 4.797, 12.22], [3.308, 7.849, 7.105], [1.022, 3.388, 11.436], [1.157, 7.758, 9.188], [10.037, 0.714, 10.076], [7.058, 3.302, 5.994], [7.313, 8.581, 10.203], [2.43, 5.34, 15.145], [5.545, 3.432, 5.378], [0.199, 7.421, 7.891], [1.714, 0.187, 11.722], [1.776, 10.844, 19.152], [5.73, 8.753, 13.478], [4.066, 4.205, 21.742], [0.184, 4.207, 23.217], [6.418, 9.654, 19.459], [6.663, 5.955, 19.113], [5.482, 5.96, 21.26], [2.952, 5.954, 21.454], [2.626, 0.703, 23.265], [6.477, 9.893, 10.825], [6.73, 2.454, 22.843], [1.312, 9.074, 16.074], [8.203, 5.955, 21.455], [6.731, 9.453, 22.843], [5.366, 9.293, 17.893], [2.293, 2.813, 16.938], [4.139, 0.652, 10.946], [7.875, 7.703, 23.266], [5.435, 4.208, 23.215], [5.479, 2.457, 21.257], [6.616, 2.036, 15.928], [1.481, 9.452, 22.844], [9.429, 0.648, 19.677], [9.364, 4.32, 19.674], [1.48, 5.953, 22.845], [4.067, 7.705, 21.744], [10.43, 7.954, 15.297], [10.464, 3.411, 15.176], [1.48, 2.454, 22.843], [0.185, 0.707, 23.216], [5.72, 0.428, 15.104], [9.318, 4.204, 21.743], [9.317, 7.706, 21.743], [0.184, 7.709, 23.219], [0.23, 2.458, 21.259], [1.548, 5.078, 18.479], [9.834, 7.751, 19.559], [6.55, 7.015, 13.434], [10.168, 5.92, 18.802], [2.953, 9.454, 21.455], [1.629, 8.449, 18.057], [1.197, 4.395, 16.352], [7.876, 0.703, 23.265], [6.87, 3.816, 19.142], [8.787, 7.0, 15.84], [3.905, 3.909, 19.604], [2.625, 7.701, 23.267], [2.952, 2.456, 21.454], [8.172, 6.184, 17.84], [8.202, 9.455, 21.455], [3.338, 9.508, 18.668], [2.626, 4.204, 23.268], [6.933, 1.105, 19.365], [9.316, 0.705, 21.742], [4.336, 0.64, 19.63], [5.35, 2.481, 19.096], [8.058, 1.971, 17.225], [4.066, 0.705, 21.742], [5.434, 0.709, 23.215], [0.232, 5.959, 21.26], [8.203, 2.456, 21.453], [5.434, 7.708, 23.218], [0.15, 9.604, 19.054], [0.231, 9.458, 21.259], [10.098, 9.918, 17.181], [2.914, 7.96, 15.138], [6.731, 5.953, 22.844], [5.481, 9.458, 21.26], [7.05, 7.827, 19.667], [5.006, 2.198, 17.16], [7.876, 4.203, 23.267], [8.611, 2.452, 19.04], [10.003, 1.415, 16.108], [3.273, 9.983, 16.696], [5.751, 5.514, 16.022], [10.398, 2.621, 18.012], [10.273, 5.796, 16.757], [3.397, 5.842, 18.968], [5.029, 8.866, 15.642], [1.262, 0.39, 15.273], [7.148, 10.53, 13.306], [10.203, 2.546, 11.867], [6.705, 7.343, 15.721], [1.754, 2.612, 19.123], [7.734, 1.595, 12.002], [8.587, 3.778, 14.032], [8.319, 8.465, 13.892], [3.263, 1.362, 15.596], [5.157, 5.862, 17.878], [3.815, 7.756, 19.637], [6.607, 3.878, 15.257]]}, "run_times": ["melt and quench of 2 cells with the learned potential PET-MAD, 64 runs (163 atoms): 2,088 to 6,359 s each on 4 vCPUs (AMD EPYC, Intel Xeon).", "r²SCAN relaxation, 127 runs (163 atoms): 118 to 863 s each on 16 vCPUs (AMD EPYC, Intel Xeon).", "HSE06 single point, 4 runs (163 atoms): 732 to 803 s each on 16 vCPUs (AMD EPYC, Intel Xeon)."]}